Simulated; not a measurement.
{"title": "P in place of As, by its depth in InAs(001)-β2(2×4)", "sort": "surface segregation", "process": "epitaxy on InAs from the vapour, or its doping, pretreatment or contamination", "equation": "P (deep) + As (shallow) → P (shallow) + As (deep)", "surface": "InAs(001)-β2(2×4): two As dimers on top and one in a trench. It is clean.", "series": [{"series": "surface segregation, as the crystal changes (dopant: P; its sublattice: anion sites; face: (001)-β2(2×4); cover: none)", "what_changes": "the crystal", "here": "InAs"}, {"series": "surface segregation, as the face changes (dopant: P; its sublattice: anion sites; crystal: InAs; cover: none)", "what_changes": "the face", "here": "(001)-β2(2×4)"}, {"series": "surface segregation, as the dopant changes (its sublattice: anion sites; crystal: InAs; face: (001)-β2(2×4); cover: none)", "what_changes": "the dopant", "here": "P"}], "method": {"slab": "The slab has 11 atomic layers, and was built at the bulk's r²SCAN+rVV10 lattice constants. Its lowest two layers are held, as is the underside's ending of H on three dangling bonds in four. The top's reconstruction and cover were chosen, and weren't tested against others. The dopant was relaxed from the lattice's sites. No other form, such as an interstitial, was searched for. For this record DFT relaxed all but the 56 held atoms of the slab's 188 (In₇₆As₈₇PH₂₄), in a periodic cell of 17.20 by 17.20 Å at 90° (2.96 nm²) that is 27.5 Å high.", "dft": "Plane-wave PAW DFT in our DFT code, with a cutoff of 510 eV (around which the plane waves fade out), the single k-point (0.25, 0.25), Gaussian smearing of 0.02 eV and a dipole correction. Structures were converged on r²SCAN+rVV10's own forces, to 0.03 eV/Å unless a doubt says otherwise, by our optimiser, in which a learned potential only chooses the next point. Each energy is then a single point with a search for lower electronic states, magnetic ones included. The values in HSE06-D3(BJ), rev-vdW-DF2 and RPBE are such single points on r²SCAN+rVV10's structures, and not those methods' own minima or saddles. RPBE has no dispersion term, so can put a state that dispersion binds, as it does a large adsorbed molecule, far too high.", "search": "Each slab was relaxed by DFT from the built lattice, with no search for rebuilt forms, so a lower form may exist."}, "known_errors": ["This sort of step missed our check against measurements. Against 6 measured segregation enthalpies on Si(001) and Ge(001), r²SCAN+rVV10 was off by 0.29 eV on average (53% of their mean size), and too low in 4. On the same structures the error was 0.30 eV (53%) in HSE06-D3(BJ), 0.26 eV (47%) in rev-vdW-DF2, 0.28 eV (51%) in RPBE. Of 9 differences over 0.3 eV between those cases, r²SCAN+rVV10 had the right sign in 8, and was off by 0.39 eV (72%) on average. The references are all one laboratory's, from growth that may not have reached equilibrium, and no compound was checked.", "On our structures, mostly of non-metals, VASP's single points repeated 133 of r²SCAN+rVV10's barriers to 0.008 eV on average (1% of their mean size), and 159 reaction energies to 0.012 eV (1%). A finer k-mesh moved such values by under 0.01 eV on average (under 1%), and by 0.17 eV at most.", "Segregation energies can depend more on the k-mesh than that average, where the dopant gives a carrier. A dopant can also give its carrier to the surface's own states, and its energy then needn't have levelled off by the deep reference's layer.", "Energies are electronic ones, extrapolated to no smearing, with no zero-point, thermal or entropy terms and no spin–orbit coupling. They hold for this slab and coverage, and the slab's size wasn't varied for this case."], "values": [{"quantity": "segregation energy to the top atomic layer", "definition": "The neutral slab's energy with the P atom there, less that with it in the seventh atomic layer, so it's negative where the shallower site is favoured. There is one P atom to 296 Å² of the face, so neither state is the dilute bulk's. Where a layer has several such sites, the lowest counts.", "eV": {"r²SCAN+rVV10": 0.19, "HSE06-D3(BJ)": 0.18, "rev-vdW-DF2": 0.21, "RPBE": 0.22}, "agreement": "The slab's 3 methods with dispersion agree on the sign, and span 0.03 eV, or 16% of r²SCAN+rVV10's value. RPBE, without dispersion, has the same sign as r²SCAN+rVV10."}, {"quantity": "segregation energy to the third atomic layer (a fourfold site)", "definition": "As for the value before, at this site.", "eV": {"r²SCAN+rVV10": -0.07, "HSE06-D3(BJ)": -0.08, "rev-vdW-DF2": -0.07, "RPBE": -0.06}, "agreement": "The slab's 3 methods with dispersion agree on the sign, and span 0.01 eV. RPBE, without dispersion, has the same sign as r²SCAN+rVV10."}, {"quantity": "segregation energy to the third atomic layer (a threefold site next to one anion)", "definition": "As for the value before, at this site.", "eV": {"r²SCAN+rVV10": 0.2, "HSE06-D3(BJ)": 0.2, "rev-vdW-DF2": 0.2, "RPBE": 0.19}, "agreement": "The slab's 3 methods with dispersion agree on the sign, and span 0.00 eV, or 0% of r²SCAN+rVV10's value. RPBE, without dispersion, has the same sign as r²SCAN+rVV10."}, {"quantity": "segregation energy to the fifth atomic layer", "definition": "As for the value before, at this site.", "eV": {"r²SCAN+rVV10": -0.04, "HSE06-D3(BJ)": -0.04, "rev-vdW-DF2": -0.04, "RPBE": -0.06}, "agreement": "The slab's 3 methods with dispersion agree on the sign, and span 0.00 eV. RPBE, without dispersion, has the same sign as r²SCAN+rVV10."}], "states": {"about": "All of these are r²SCAN+rVV10's, unless a key names another method. An atom's number is its place in the cell, and a bonded neighbour is any atom within about 1.3 times the sum of the covalent radii, which at a saddle can be a mere contact. Bader's charges are left out where their basins were doubtful, and on a slab with covalent bonds between like atoms, where their signs can mislead. Löwdin's are on another scale, and are too positive by the electrons that their orbitals miss, as their mean shows. A slab's gap and edges are those of the whole thin slab at its k-points, surface states and underside included, so they aren't the material's own. Those points omit Γ, so they can overstate even the slab's gap, and serve only to compare states. The dipole is the whole cell's, and is positive where its positive end is on top.", "each": [{"state": "P in the top atomic layer", "formula": "In₇₆As₈₇PH₂₄", "forms_relaxed_by_dft": 2, "bonded_neighbours_Å": {"P4": "As6 2.36, In14 2.49, In13 2.62"}, "loewdin_charges_e": {"P4": -0.17, "mean of all atoms": 0.02}, "gap_eV": {"r²SCAN+rVV10": 1.08, "HSE06-D3(BJ)": 1.42}, "band_edges_from_the_vacuum_eV": {"r²SCAN+rVV10": {"highest_filled": -5.32, "lowest_empty": -4.23}, "HSE06-D3(BJ)": {"highest_filled": -5.5, "lowest_empty": -4.08}}, "dipole_e_Å": -0.67, "positions_Å": "P4 8.62 7.34 22.17; As6 8.62 9.70 22.30; In13 6.56 6.71 20.69; In14 10.17 6.62 20.35"}, {"state": "P in the third atomic layer (a fourfold site)", "formula": "In₇₆As₈₇PH₂₄", "forms_relaxed_by_dft": 4, "bonded_neighbours_Å": {"P30": "In46 2.53, In47 2.54, In16 2.56, In13 2.56"}, "loewdin_charges_e": {"P30": -0.3, "mean of all atoms": 0.02}, "gap_eV": {"r²SCAN+rVV10": 1.09, "HSE06-D3(BJ)": 1.43}, "band_edges_from_the_vacuum_eV": {"r²SCAN+rVV10": {"highest_filled": -5.3, "lowest_empty": -4.21}, "HSE06-D3(BJ)": {"highest_filled": -5.48, "lowest_empty": -4.05}}, "dipole_e_Å": -0.63, "positions_Å": "In13 6.54 6.73 20.64; In16 6.54 10.45 20.65; P30 6.55 8.60 18.89; In46 4.42 8.60 17.50; In47 8.66 8.60 17.49"}, {"state": "P in the third atomic layer (a threefold site next to one anion)", "formula": "In₇₆As₈₇PH₂₄", "forms_relaxed_by_dft": 2, "bonded_neighbours_Å": {"P32": "As36 2.37, In48 2.56, In45 2.56"}, "loewdin_charges_e": {"P32": -0.21, "mean of all atoms": 0.02}, "gap_eV": {"r²SCAN+rVV10": 1.09, "HSE06-D3(BJ)": 1.43}, "band_edges_from_the_vacuum_eV": {"r²SCAN+rVV10": {"highest_filled": -5.31, "lowest_empty": -4.22}, "HSE06-D3(BJ)": {"highest_filled": -5.49, "lowest_empty": -4.07}}, "dipole_e_Å": -0.65, "positions_Å": "P32 15.15 9.48 19.19; As36 15.14 11.85 19.36; In45 16.99 8.77 17.56; In48 13.30 8.76 17.57"}, {"state": "P in the fifth atomic layer", "formula": "In₇₆As₈₇PH₂₄", "forms_relaxed_by_dft": 4, "bonded_neighbours_Å": {"P64": "In79 2.53, In48 2.55, In80 2.56, In52 2.57"}, "loewdin_charges_e": {"P64": -0.29, "mean of all atoms": 0.02}, "gap_eV": {"r²SCAN+rVV10": 1.09, "HSE06-D3(BJ)": 1.43}, "band_edges_from_the_vacuum_eV": {"r²SCAN+rVV10": {"highest_filled": -5.3, "lowest_empty": -4.21}, "HSE06-D3(BJ)": {"highest_filled": -5.48, "lowest_empty": -4.05}}, "dipole_e_Å": -0.64, "positions_Å": "In48 13.27 8.79 17.53; In52 13.18 12.72 17.69; P64 12.95 10.80 15.99; In79 10.86 10.77 14.56; In80 15.09 10.81 14.58"}, {"state": "P in the seventh atomic layer", "formula": "In₇₆As₈₇PH₂₄", "forms_relaxed_by_dft": 5, "bonded_neighbours_Å": {"P90": "In74 2.56, In70 2.57, In107 2.57, In106 2.58"}, "loewdin_charges_e": {"P90": -0.27, "mean of all atoms": 0.02}, "gap_eV": {"r²SCAN+rVV10": 1.09, "HSE06-D3(BJ)": 1.43}, "band_edges_from_the_vacuum_eV": {"r²SCAN+rVV10": {"highest_filled": -5.3, "lowest_empty": -4.21}, "HSE06-D3(BJ)": {"highest_filled": -5.48, "lowest_empty": -4.06}}, "dipole_e_Å": -0.64, "positions_Å": "In70 6.54 2.24 14.53; In74 6.54 6.35 14.53; P90 6.53 4.30 13.00; In106 4.41 4.32 11.53; In107 8.69 4.31 11.61"}]}, "run_times": ["r²SCAN+rVV10 relaxation in our DFT code, with the learned potential PET-MAD choosing the steps, 17 runs (188 atoms): 428 to 1,315 s each on 16 vCPUs (AMD EPYC, Intel Xeon).", "a run of our DFT code that needed more memory, 21 runs (188 atoms): 276 to 1,943 s each on 16 vCPUs (AMD EPYC, AMD EPYC 9755, Intel Xeon, Intel Xeon 6975P-C).", "r²SCAN+rVV10 single point in our DFT code, with a search for lower electronic states, 17 runs (188 atoms): 238 to 931 s each on 32 vCPUs (AMD EPYC, Intel Xeon).", "rev-vdW-DF2 single point in our DFT code, with a search for lower electronic states, 4 runs (188 atoms): 196 to 279 s each on 32 vCPUs (AMD EPYC).", "RPBE single point in our DFT code, with a search for lower electronic states, 5 runs (188 atoms): 510 to 1,281 s each on 16 vCPUs (AMD EPYC 9755, Intel Xeon, Intel Xeon 6975P-C).", "HSE06-D3(BJ) single point in our DFT code, with a search for lower electronic states, 5 runs (188 atoms): 65 to 69 s each on one H100.", "rev-vdW-DF2 single point in our DFT code, with a search for lower electronic states (188 atoms): 773 s on 16 vCPUs (Intel Xeon 6975P-C).", "a run of our DFT code that needed more memory, 4 runs (188 atoms): 527 to 1,322 s each on 32 vCPUs (AMD EPYC, Intel Xeon)."]}